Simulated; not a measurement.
{"formula": "LaAgOSe", "space_group": "P4/nmm", "property": "relaxed structure and formation energy", "method": {"name": "r²SCAN", "program": "dft", "known_error": "On compounds other than oxides and halides in our tests, it missed measured formation enthalpies by 0.06 eV per atom and volumes by 1.6% on average. Its competing phases and elements may have used one too. Put on one zero, their energies agreed within 0.13 meV per atom in nine of ten, but about one magnetic run in fifty ended in another state."}, "notes": ["A learned potential took the relaxation's first steps, and DFT finished it. No distortion of lower symmetry was looked for, except any that an order of spins or orbitals brings, so the crystal may be unstable against one.", "The hull is built from a list of measured and predicted phases of these elements, in the same method. Most of those were relaxed by a learned potential and then loosely by DFT, which in a few left the potential's cell as it was.", "In our tests the cohesive energies of 22 transition metals missed by 0.4 eV per atom on average, and a compound carries its elements' errors in proportion.", "Our list of phases has no other structure of this formula, so none was compared.", "r²SCAN puts Cu's and Ag's filled d levels too high, so such a compound's gap is typically 0.6 to 1.1 eV too narrow, and can close."], "values": {"formation_energy_eV_per_atom": -2.221, "energy_above_hull_meV_per_atom": 0, "cohesive_energy_eV_per_atom": 5.26, "band_gap_eV": 1.67, "gap_is_direct": true, "least_direct_gap_eV": 1.67, "density_g_per_cm3": 7.07, "volume_Å3_per_atom": 20.08, "magnetic_order": "none", "dimensions_of_bonding": 3, "is_polar": false, "nearest_neighbours_Å": {"La–O": 2.39, "Ag–Se": 2.77}, "neighbours": {"Ag": "4 Se at 2.77 Å and 4 Ag at 2.92 Å [AgSe₄ tetrahedron, angles 96 to 116°]", "La": "4 O at 2.39 Å and 4 Se at 3.35 Å [1 more Se at 4.07 Å]", "O": "4 La at 2.39 Å", "Se": "4 Ag at 2.77 Å and 4 La at 3.35 Å"}, "shortest_distances_of_other_pairs_Å": {"La–La": 3.79}, "lowest_mixture_of_other_formulas": [{"formula": "La4O4Se3", "space_group": "Amm2", "share_of_atoms": 0.688, "formation_energy_eV_per_atom": -3.128, "structure_is_from": "the Materials Project"}, {"formula": "Ag2Se", "space_group": "P2_12_12_1", "share_of_atoms": 0.188, "formation_energy_eV_per_atom": -0.132, "structure_is_from": "the Materials Project"}, {"formula": "Ag", "share_of_atoms": 0.125}], "energy_above_that_mixture_meV_per_atom": -46}, "structure": {"origin_choice": 2, "cell": {"a": 4.129, "c": 9.422}, "sites": [["Ag", "2a", 0.75, 0.25, 0], ["La", "2c", 0.25, 0.25, 0.3718], ["O", "2b", 0.75, 0.25, 0.5], ["Se", "2c", 0.25, 0.25, 0.8036]], "relaxed_in": "r²SCAN", "before_relaxation": {"source": "a calculated one, made by putting other elements into a structure from the Materials Project or the Crystallography Open Database and relaxing it with the learned potential PET-OMat", "space_group": "P4/nmm", "origin_choice": 2, "cell": {"a": 4.15, "c": 9.421}, "sites": [["Ag", "2a", 0.75, 0.25, 0], ["La", "2c", 0.25, 0.25, 0.3722], ["O", "2b", 0.75, 0.25, 0.5], ["Se", "2c", 0.25, 0.25, 0.8018]]}}, "notes_on_the_results": {"notes": ["Through its 4 Se, Ag shares edges with 4 Ag and 4 La, and corners with 4 Ag (Ag–Se–Ag 96°) and 8 La. Through its 4 O and 4 Se, La shares faces with 4 La, edges with 4 Ag and 4 La, and corners with 8 Ag and 4 La.", "The formation energy is relative to fcc Ag, double hcp La, O₂ molecules and trigonal Se.", "The relaxed crystal is itself among the listed phases, one from OQMD.", "No moments survive from a start with parallel spins.", "The band gap is direct, at Γ."]}, "run_times": {"relaxation_and_ground_state": ["The learned potential PET-MAD, first guess at the structure, which DFT may not use (8 atoms): 9 s on 4 vCPUs (Intel Xeon).", "r²SCAN single point, 2 runs (8 atoms): 10 s (64 k-points, spin-polarised) and 13 s (256 k-points) on 4 vCPUs (AMD EPYC).", "r²SCAN relaxation (8 atoms, 64 k-points, 5 steps): 12 s on 4 vCPUs (AMD EPYC).", "r²SCAN single point with band energies, 2 runs (8 atoms, 64 k-points): 8 s (bands at 3 k-points) and 13 s (bands at 58 k-points) on 4 vCPUs (AMD EPYC).", "Together these used 4.3 vCPU-minutes."]}}